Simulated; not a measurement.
{"formula": "BaTiO3", "space_group": "Amm2", "property": "point defect", "of": {"defect": "Tb on Ba's site"}, "method": {"name": "HSE06 supercell at one k-point, with the atoms relaxed from where r²SCAN left them after a search in PBEsol, and corrected for its size, with r²SCAN's changes of energy in a larger supercell of 130 atoms, with the 4f electrons of Tb held in the core, as many as Tb³⁺ has", "program": "VASP 6.6.1, with our DFT code for the band gap and the permittivities, and pydefect 0.10.1 for the correction", "known_error": "This sort of defect wasn't checked systematically, but donors' levels deeper than 0.1 eV were 0.3 eV from measured ones on average, and anion vacancies' 0.5 eV; any level at which the 4f shell of Tb gains or loses an electron is missing, and so is any charge that needs one; those tests had no larger supercell and no relaxation in the hybrid."}, "notes": ["Charges from +1 to −1 were calculated, in a supercell of 60 atoms whose images lie 9.8 Å apart. There, at one mean-value k-point, away from Γ, VASP relaxed 15 defect structures with PBEsol, and then, with r²SCAN, the best at each charge that the defect held. A relaxation stops, often at its first step in the second functional, once it is predicted to gain under 4 meV more in the first or 8 meV in the second, and that gain is counted. One that runs out of steps may have up to 50 meV left. The size correction (after Kumagai and Oba) uses a static permittivity taken as 22 to over 200 by axis. In our DFT code's perturbation theory with r²SCAN a polar vibration is imaginary, at 74i cm⁻¹, so the crystal has no static permittivity of its own, and that vibration is taken as real and very soft.", "A shallow level's depth isn't the hybrid's own, since the model takes its mass and permittivity from the study in r²SCAN. In such a compound of Ti, HSE06's gap may be too wide as well as too narrow, and the levels' depths err with it.", "The remaining notes are on the crystal's structure and ground state.", "The gap in r²SCAN is typically 20 to 30% too narrow, by our tests."], "caution": "Some of these results are doubtful; see the notes after them.", "structure": {"cell": {"a": 3.963, "b": 5.716, "c": 5.749}, "sites": [["Ba", "2a", 0, 0, 0], ["Ti", "2b", 0.5, 0, 0.4844], ["O", "2a", 0, 0, 0.5181], ["O", "4e", 0.5, 0.243, 0.2713]], "relaxed_in": "r²SCAN", "starting_structure": "a measured one from the Crystallography Open Database"}, "values": {"host_band_gap_eV": 3.92, "stable_charges": [1, 0], "transition_levels": [{"charges": "+1/0", "above_valence_band_eV": 3.92, "below_conduction_band_eV": 0.0, "kind": "shallow donor"}]}, "ground_state": {"method": "r²SCAN", "program": "our DFT code", "energy_above_hull_meV_per_atom": 0, "magnetic_order": "none"}, "notes_on_the_results": {"notes": ["By its imaginary polar vibration the perfect crystal would distort at 0 K, and these numbers are for the undistorted form.", "VASP then relaxed the perfect cell and three of the defect's structures in HSE06, on the same lattice. The perfect cell's atoms moved by up to 0.03 Å, which gained 0.11 eV, and the defect's structures were given the same moves beforehand. The valence-band top is the perfect cell's highest level, moved by r²SCAN's step from its k-point to the true top. The gap of 3.92 eV is HSE06's by our DFT code on r²SCAN's structure, plus the 0.17 eV by which relaxing widened it at the cell's k-point.", "With r²SCAN, VASP also relaxed the states that are stable or nearly so in a larger supercell, of 130 atoms whose images lie 12.6 Å apart, and corrected them likewise. That changed their energies by −0.03 eV at +1 and +0.66 eV at 0. In the larger cell the electron gains nothing by trapping itself. HSE06 wasn't run in that cell, and its energies at those charges are given the same changes.", "As the Fermi level rises through the gap, the defect's charge goes from +1 to 0. (+1/0) is shallow: no deeper state of its electron was found, and a hydrogen-like model with a calculated band mass of 0.84 free-electron masses binds it by under 0.01 eV. No negative state was found to be stable in the gap.", "Counting from the valence-band top, the study from r²SCAN's energies, in HSE06's gap of 3.75 eV on r²SCAN's structure, has (+1/0) shallow, under 0.01 eV from the conduction-band bottom by a hydrogen-like model.", "At a charge of +1, it has 9 O at 2.23 to 3.08 Å, where Ba had 12 O at 2.76 to 2.99 Å (of which 3 O are now 3.16 to 3.44 Å away), and lies 0.5 Å off the site.", "The defect's own relaxation in HSE06 gained 0.04 eV at +1 and 0.10 eV at 0.", "The 4f electrons of Tb are held in the core, so any band edge, level or trapping that they would bring is left out. At a charge of −1 the extra electrons spread widely from each of the search's usual starting structures that settled in PBEsol, whose conduction band lies too low. So four distorted starting structures were relaxed again at a k-point where that band lies 0.16 eV higher. None gave a settled structure with those electrons localised in the gap. A DX centre isn't ruled out.", "Places off the site weren't searched at a charge of +1, and so small an ion may lie lower at one. At a charge of 0 the larger supercell changed the energy by far more than is usual, so the two cells may have relaxed to different structures, and the energies and levels there are less sure. Only the nearest neighbours are listed, so longer bonds may be left out."]}, "run_times": {"this_property": ["Our DFT code, r²SCAN single point, 2 runs (5 atoms): 5 s (128 k-points) and 9 s (600 k-points) on 4 vCPUs (AMD EPYC).", "Our DFT code, HSE06 single point with band energies (5 atoms, 128 k-points, bands at 1 k-point): 14 s on 16 vCPUs (AMD EPYC).", "Our DFT code, r²SCAN single point with band energies (5 atoms, 250 k-points, bands at 4 k-points): 5 s on 4 vCPUs (AMD EPYC).", "Our DFT code, r²SCAN DFPT Γ-point phonons, permittivity and Born charges with their ground state (5 atoms, 128 k-points, further k-points of its own for the field's response): 18 s on 4 vCPUs (AMD EPYC).", "pydefect, finite-size charge corrections, 24 runs: 2 to 3 s each on 4 vCPUs (AMD EPYC), summing to 66 s.", "Its runs, timed or not, include those on the perfect crystal, and the semilocal search for the defect's structures."]}}